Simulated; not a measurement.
{"formula": "C11H13ClN2O2", "space_group": "P2_1", "property": "point defect", "of": {"defect": "F on O's site", "site": ["O", "2a", 0.4092, 0.2148, 0.9313]}, "method": {"name": "HSE06 supercell at one k-point, with the atoms held where r²SCAN+rVV10 left them after a search in PBEsol, and corrected for its size", "program": "VASP 6.6.1, with our DFT code for the band gap and the permittivities, and pydefect 0.10.1 for the correction"}, "notes": ["Charges from +1 to −1 were calculated, in a supercell of 116 atoms whose images lie 9.1 Å apart. There, at one mean-value k-point, away from Γ, VASP relaxed eleven defect structures with PBEsol, and then, with r²SCAN+rVV10, the best at each charge that the defect held. A relaxation stops, often at its first step in the second functional, once it is predicted to gain under 4 meV more in the first or 8 meV in the second, and that gain is counted. One that runs out of steps may have up to 50 meV left. The size correction (after Kumagai and Oba) uses a static permittivity of 3.5 to 4.1 by axis. Of two sites it is on the one that is lowest at a charge of +1, by 0.17 eV in PBEsol. Its other charges were started only there, and on another site its levels may differ.", "Only the nearest neighbours are listed, so longer bonds may be left out.", "The remaining notes are on the crystal's structure and ground state.", "In a crystal of molecules, the gap in r²SCAN+rVV10 was typically 35 to 45% narrower than by G₀W₀ in our tests."], "caution": "Some of these results are doubtful; see the notes after them.", "values": {"host_band_gap_eV": 4.17, "stable_charges": [1, 0, -1], "transition_levels": [{"charges": "+1/0", "above_valence_band_eV": 1.28, "below_conduction_band_eV": 2.89}, {"charges": "0/-1", "above_valence_band_eV": 3.5, "below_conduction_band_eV": 0.67}]}, "structure": {"cell": {"a": 7.394, "b": 5.247, "c": 14.329, "beta": 99.12}, "sites": [["C", "2a", 0.0016, 0, 0.3384], ["C", "2a", 0.0213, 0.7832, 0.3986], ["C", "2a", 0.1562, 0.1463, 0.3293], ["C", "2a", 0.188, 0.5172, 0.7023], ["C", "2a", 0.1899, 0.7095, 0.4492], ["C", "2a", 0.2738, 0.3148, 0.6666], ["C", "2a", 0.2721, 0.7167, 0.7703], ["C", "2a", 0.3089, 0.6305, 0.8737], ["C", "2a", 0.3237, 0.0728, 0.3791], ["C", "2a", 0.3408, 0.8577, 0.4383], ["C", "2a", 0.4406, 0.4081, 0.89], ["H", "2a", 0.0415, 0.7051, 0.8927], ["H", "2a", 0.079, 0.3917, 0.8775], ["H", "2a", 0.1545, 0.532, 0.9799], ["H", "2a", 0.1463, 0.312, 0.2837], ["H", "2a", 0.1787, 0.0233, 0.5677], ["H", "2a", 0.1825, 0.8834, 0.7663], ["H", "2a", 0.2031, 0.5415, 0.4938], ["H", "2a", 0.323, 0.8082, 0.1365], ["H", "2a", 0.3692, 0.7897, 0.917], ["H", "2a", 0.4035, 0.7816, 0.7535], ["H", "2a", 0.4163, 0.2605, 0.6793], ["H", "2a", 0.4451, 0.1823, 0.372], ["H", "2a", 0.4746, 0.8054, 0.4758], ["O", "2a", 0.4092, 0.2148, 0.9313], ["O", "2a", 0.4101, 0.9544, 0.1467], ["N", "2a", 0.1361, 0.5588, 0.9072], ["N", "2a", 0.1487, 0.1752, 0.6062], ["Cl", "2a", 0.111, 0.5607, 0.1247]], "relaxed_in": "r²SCAN+rVV10", "starting_structure": "a measured one from the Crystallography Open Database"}, "ground_state": {"method": "r²SCAN+rVV10", "program": "our DFT code", "energy_above_hull_meV_per_atom": 155, "magnetic_order": "none"}, "notes_on_the_results": {"notes": ["VASP then ran HSE06 on three of the defect's structures and on the perfect cell, with the atoms held. Those are the states that were stable in r²SCAN or might become so, and the hybrid hasn't tested any other charge. The valence-band top is the perfect cell's highest level, moved by r²SCAN's step from its k-point to the true top, and the gap of 4.2 eV is HSE06's by our DFT code.", "As the Fermi level rises through the gap, the defect's charge goes from +1 to 0, then −1. (+1/0) lies 1.28 eV above the valence-band top and 2.89 eV below the conduction-band bottom. (0/−1) lies 3.50 eV above the valence-band top and 0.67 eV below the conduction-band bottom.", "Counting from the valence-band top, the study from r²SCAN+rVV10's energies, in the same gap, has (+1/0) at 1.19 eV; (0/−1) at 3.34 eV.", "At a charge of +1, it has 1 C at 1.34 Å, where O had 1 C at 1.21 Å, and lies 0.3 Å off the site. At a charge of 0, with one unpaired electron and 65% of the atoms' spin on one C, it has 1 C at 1.40 Å, where O had 1 C at 1.21 Å, and lies 0.4 Å off the site. At a charge of −1, it has 1 C at 1.60 Å, where O had 1 C at 1.21 Å, and lies 0.9 Å off the site, and one O atom has moved 0.9 Å towards the defect's site.", "HSE06 often makes so wide a gap too narrow, by a few tenths of an eV or, in the widest, by over 2 eV, so levels may lie further from one edge or both than is given, and one just inside the true gap may be missed."], "on_the_method": {"known_error": "Twenty donors' levels were 0.13 eV from measured ones on average, but the eight deeper than 0.1 eV were 0.3 off and the worst 1.2."}}, "run_times": {"this_property": ["Our DFT code, r²SCAN single point, 2 runs (58 atoms): 9 s (18 k-points) and 27 s (80 k-points) on 16 vCPUs (Intel Xeon).", "Our DFT code, r²SCAN single point with band energies, 4 runs (58 atoms): from 13 s (18 k-points, bands at 12 k-points) to 22 s (18 k-points, bands at 55 k-points) on 16 vCPUs, summing to 71 s.", "Our DFT code, HSE06 single point with band energies (58 atoms, 12 k-points, bands at 3 k-points): 3.3 min on 16 vCPUs (Intel Xeon).", "Our DFT code, r²SCAN DFPT Γ-point phonons, permittivity and Born charges with their ground state (58 atoms, 18 k-points, further k-points of its own for the field's response): 6.6 min on 16 vCPUs (Intel Xeon).", "pydefect, finite-size charge corrections, 12 runs: 2 to 4 s each on 4 vCPUs (AMD EPYC), summing to 28 s.", "Its runs, timed or not, include those on the perfect crystal, and the semilocal search for the defect's structures."]}}